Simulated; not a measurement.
{"material": "P6₃/mmc Ti(0001) on Pm-3n W(100)", "family": "joints between two conductors", "design": {"substrate": "W Pm-3n", "film": "Ti", "fit": 1}, "method": "One abrupt interface between two stoichiometric slabs in vacuum, at 0 K, with the film strained to the substrate. Indices are on the axes of each space group's standard setting. Each crystal was relaxed beforehand in r²SCAN+rVV10 in VASP. The learned potential PET-MAD ranked its faces and endings, and with D3 chose the arrangement, and but for magnetic metals and some other magnets set the film's thinning and inner displacements and each slab's far face, which DFT holds as they are. r²SCAN+rVV10 in our DFT code (PAW, 480 eV, dipole correction) relaxed up to 6 Å on each side of the interface, and the same atoms of each slab alone, for up to three pairs of endings. The values are those of the pair with the highest work of separation less the cost of its two cuts, which is the potential's less what the bare slabs gain in DFT.", "check_against_measurements": {"summary": "The works were compared with published values for 30 pairs. The 6 pairs of solid elements, whose values rest on estimated surface energies, were 0.27 J/m² off (root mean square), but the 24 of a metal on a carbide, nitride or boride, mostly measured as liquid drops and then raised by 28% (the median by which the solid metals' calculated surface energies exceed their liquids' measured surface tensions), were 1.3 J/m² too high on average, and their differences hardly beat predicting none (1.15 against 1.26 J/m²). The work functions of 41 faces, nearly all of elements, were 0.31 eV off, and 0.11 eV too low on average. Works between other compounds, and the distance, are unchecked. About a fifth of the library was added after this comparison: most of its magnets, ordered alloys and semimetals, every crystal of over 24 atoms, and those with Pr, Nd or a noble gas.", "properties": {"work of separation": {"bar": "missed, with an error in a change of 1.18 J/m², against a bar of 0.45 and 1.44 for predicting no change", "least_change_taken_as_resolved": "1.45 J/m²"}, "contact potential": {"bar": "missed, with an error in a change of 0.41 eV, against a bar of 0.30 and 0.82 for predicting no change", "least_change_taken_as_resolved": "0.45 eV"}}}, "warnings": ["Nothing tests how far the two crystals would react in time, or whether this interface could be grown. Other faces, endings or oxygen contents can give very different values."], "caution": "Some of these results are doubtful; see the notes after them.", "substrate": {"formula": "W", "space_group": "Pm-3n", "lattice_lengths_A": [5.037, 5.037, 5.037], "face": "(100)", "cells_in_the_ending": 1, "outer_planes_before_relaxing": "W, W₃ at 1.3 Å, W at 2.5 Å", "bare_work_function_eV": 4.41}, "film": {"formula": "Ti", "space_group": "P6_3/mmc", "lattice_lengths_A": [2.93, 2.93, 4.638], "face": "(0001)", "cells_in_the_ending": 1, "outer_planes_before_relaxing": "Ti, Ti at 2.3 Å", "note": "The lattice lengths are the unstrained crystal's, and the bare levels the strained film's.", "bare_work_function_eV": 4.62}, "fit": "10 cells of Ti(0001) on 3 of W(100), with [1-100] along [010], in 76.1 Å² and 110 atoms; the film is strained by +3.1% and −0.8% in the plane and −0.9% along its normal", "values": {"work_of_separation_J_per_m2": 5.42, "shortest_distance_across_A": 2.4, "contact_potential_eV": 0.21}, "standard_errors": {"work_of_separation_J_per_m2": 0.06, "contact_potential_eV": 0.36, "shortest_distance_across_A": 0.13}, "definitions": {"work_of_separation_J_per_m2": "The energy to part the interface into two relaxed slabs, with the film still strained.", "shortest_distance_across_A": "The shortest distance between an atom of the substrate and one of the film.", "contact_potential_eV": "The film's work function less the substrate's, on the bare faces that join.", "standard_errors": "Rough allowances for tied endings, a field in a slab, charge in r²SCAN's bands or a semimetal's gap on the k-mesh. They aren't statistical, and leave out the method's own error."}, "search": ["the learned potential PET-MAD, with D3's dispersion, relaxed 32 placings of 2 pairs of endings, and has a work of separation of 6.00 J/m² for this one", "W ends, before relaxing and in one cell of its face, in W, W₃ at 1.3 Å, W at 2.5 Å", "Ti ends, before relaxing and in one cell of its face, in Ti, Ti at 2.3 Å"], "other_endings": ["in the same DFT with W ending in W₃, W at 1.3 Å, W₃ at 2.5 Å, which ranks 0.14 J/m² behind: contact potential −0.51 eV and work of separation 5.29 J/m², with a bare work function of 5.12 eV for W and Ti–W nearest across (its joined cell's furthest atom, of Ti, moved 0.42 Å)", "another pair of endings ties with the first, in this ranking or in the potential's alone, so its values could have come first"], "bonding": "shortest distance across 2.40 Å (Ti–W, the film's atom first); contacts within 1.17 times their covalent radii and 0.7 Å of both atoms' shortest: Ti–W 59.1 per nm² at 2.40–3.12 Å", "structure": {"cell_A": [[5.037, 0.0, 0.0], [0.0, 15.111, 0.0], [0.0, 0.0, 35.84]], "symbols": "W W W W W W W W W W W W W W W W W W W W W W W W W W W W W W W W W W W W W W W W W W W W W W W W W W W W W W W W W W W W Ti Ti Ti Ti Ti Ti Ti Ti Ti Ti Ti Ti Ti Ti Ti Ti Ti Ti Ti Ti Ti Ti Ti Ti Ti Ti Ti Ti Ti Ti Ti Ti Ti Ti Ti Ti Ti Ti Ti Ti Ti Ti Ti Ti Ti Ti Ti Ti Ti Ti", "substrate_atoms": 60, "positions_from_the_learned_potential_A": [[2.52, 2.52, 7.11], [1.27, 15.11, 7.23], [3.79, 0.0, 7.23], [5.04, 2.52, 8.09], [0.0, 15.11, 9.56], [2.52, 1.27, 9.56], [2.52, 3.77, 9.56], [0.0, 2.52, 10.73], [2.52, 2.52, 12.03], [1.26, 0.0, 12.03], [3.78, 0.0, 12.03], [5.03, 2.52, 13.3], [0.0, 0.01, 14.54], [2.51, 1.26, 14.54], [2.51, 3.78, 14.54], [5.03, 2.53, 15.84], [2.51, 2.52, 17.03], [1.28, 0.01, 17.05], [3.8, 0.01, 17.05], [0.02, 2.53, 18.43], [2.52, 7.56, 7.11], [1.27, 5.03, 7.23], [3.79, 5.04, 7.23], [5.04, 7.55, 8.09], [0.0, 5.04, 9.56], [2.52, 6.3, 9.56], [2.52, 8.8, 9.56], [0.0, 7.56, 10.73], [2.52, 7.56, 12.03], [1.26, 5.04, 12.03], [3.78, 5.04, 12.03], [5.03, 7.55, 13.29], [5.03, 5.04, 14.56], [2.51, 6.29, 14.55], [2.52, 8.81, 14.54], [5.03, 7.55, 15.84], [2.51, 7.55, 17.03], [1.22, 5.03, 17.09], [3.75, 5.03, 17.08], [0.02, 7.54, 18.43], [2.52, 12.59, 7.11], [1.27, 10.07, 7.23], [3.79, 10.08, 7.23], [5.04, 12.59, 8.09], [0.0, 10.07, 9.56], [2.52, 11.34, 9.56], [2.52, 13.84, 9.56], [0.0, 12.59, 10.73], [2.52, 12.59, 12.03], [1.26, 10.07, 12.03], [3.78, 10.07, 12.03], [0.0, 12.59, 13.26], [0.0, 10.07, 14.54], [2.52, 11.33, 14.53], [2.53, 13.86, 14.53], [0.01, 12.59, 15.75], [2.54, 12.59, 17.01], [1.28, 10.06, 17.04], [3.8, 10.06, 17.05], [0.05, 12.59, 18.23], [0.14, 12.58, 28.73], [0.93, 11.07, 26.58], [0.17, 12.58, 24.24], [0.94, 10.76, 22.16], [0.14, 12.59, 20.6], [0.14, 0.49, 28.73], [0.93, 14.09, 26.58], [0.17, 0.49, 24.24], [0.96, 14.41, 22.15], [0.05, 0.04, 19.62], [2.66, 14.09, 28.73], [3.45, 12.58, 26.58], [2.68, 14.09, 24.24], [3.11, 12.57, 22.11], [2.57, 13.85, 19.48], [0.14, 3.51, 28.73], [0.93, 2.0, 26.58], [0.17, 3.52, 24.24], [0.72, 2.22, 21.41], [2.38, 3.78, 19.43], [2.66, 2.0, 28.73], [3.45, 0.49, 26.58], [2.68, 2.0, 24.24], [3.42, 0.44, 21.96], [2.61, 1.31, 19.43], [0.14, 6.53, 28.73], [0.93, 5.02, 26.58], [0.17, 6.54, 24.24], [0.98, 5.02, 22.12], [2.38, 6.29, 19.43], [2.66, 5.02, 28.73], [3.45, 3.51, 26.58], [2.68, 5.03, 24.24], [3.38, 3.58, 21.98], [4.93, 5.04, 19.69], [0.14, 9.56, 28.73], [0.93, 8.04, 26.58], [0.17, 9.56, 24.24], [0.71, 7.83, 21.41], [0.05, 10.03, 19.62], [2.66, 8.04, 28.73], [3.45, 6.53, 26.58], [2.68, 8.05, 24.24], [3.37, 6.47, 21.99], [2.6, 8.77, 19.42], [2.66, 11.07, 28.73], [3.45, 9.56, 26.58], [2.68, 11.07, 24.24], [3.4, 9.6, 21.96], [2.57, 11.33, 19.47]], "relaxed_positions_A": [[2.52, 2.52, 7.11], [1.27, 15.11, 7.23], [3.79, 0.0, 7.23], [5.04, 2.52, 8.09], [0.0, 15.11, 9.56], [2.52, 1.27, 9.56], [2.52, 3.77, 9.56], [0.0, 2.52, 10.73], [2.52, 2.52, 12.03], [1.26, 0.0, 12.03], [3.78, 0.0, 12.03], [5.04, 2.53, 13.29], [0.01, 0.01, 14.54], [2.53, 1.26, 14.55], [2.52, 3.78, 14.56], [5.05, 2.52, 15.83], [2.54, 2.53, 17.04], [1.28, 0.01, 17.06], [3.8, 0.02, 17.05], [0.05, 2.52, 18.42], [2.52, 7.56, 7.11], [1.27, 5.03, 7.23], [3.79, 5.04, 7.23], [5.04, 7.55, 8.09], [0.0, 5.04, 9.56], [2.52, 6.3, 9.56], [2.52, 8.8, 9.56], [0.0, 7.56, 10.73], [2.52, 7.56, 12.03], [1.26, 5.04, 12.03], [3.78, 5.04, 12.03], [5.04, 7.55, 13.29], [5.04, 5.04, 14.57], [2.52, 6.29, 14.56], [2.53, 8.81, 14.55], [5.05, 7.55, 15.83], [2.54, 7.55, 17.03], [1.24, 5.04, 17.11], [3.77, 5.04, 17.1], [0.05, 7.55, 18.42], [2.52, 12.59, 7.11], [1.27, 10.07, 7.23], [3.79, 10.08, 7.23], [5.04, 12.59, 8.09], [0.0, 10.07, 9.56], [2.52, 11.34, 9.56], [2.52, 13.84, 9.56], [0.0, 12.59, 10.73], [2.52, 12.59, 12.03], [1.26, 10.07, 12.03], [3.78, 10.07, 12.03], [0.01, 12.59, 13.25], [0.01, 10.07, 14.54], [2.53, 11.33, 14.54], [2.53, 13.86, 14.54], [0.01, 12.59, 15.76], [2.54, 12.59, 17.01], [1.28, 10.06, 17.06], [3.8, 10.06, 17.05], [0.02, 12.59, 18.24], [-0.02, 12.58, 28.76], [0.77, 11.07, 26.61], [0.0, 12.59, 24.27], [0.82, 10.76, 22.19], [0.07, 12.59, 20.64], [-0.02, 0.49, 28.76], [0.77, 14.09, 26.61], [0.0, 0.5, 24.27], [0.82, 14.41, 22.19], [0.02, 0.02, 19.66], [2.5, 14.09, 28.76], [3.29, 12.58, 26.61], [2.52, 14.1, 24.27], [3.03, 12.58, 22.14], [2.55, 13.84, 19.48], [-0.02, 3.52, 28.76], [0.77, 2.01, 26.61], [0.0, 3.52, 24.27], [0.55, 2.27, 21.36], [2.44, 3.77, 19.49], [2.5, 2.01, 28.76], [3.29, 0.49, 26.61], [2.52, 2.01, 24.27], [3.3, 0.45, 21.95], [2.58, 1.32, 19.44], [-0.02, 6.54, 28.76], [0.77, 5.03, 26.61], [0.0, 6.54, 24.27], [0.76, 5.03, 22.18], [2.44, 6.3, 19.48], [2.5, 5.03, 28.76], [3.29, 3.52, 26.61], [2.52, 5.03, 24.27], [3.19, 3.57, 22.07], [4.99, 5.04, 19.73], [-0.02, 9.56, 28.76], [0.77, 8.05, 26.61], [0.0, 9.57, 24.27], [0.55, 7.8, 21.36], [0.02, 10.05, 19.66], [2.5, 8.05, 28.76], [3.29, 6.54, 26.61], [2.52, 8.05, 24.27], [3.19, 6.49, 22.07], [2.57, 8.75, 19.44], [2.5, 11.07, 28.76], [3.29, 9.56, 26.61], [2.52, 11.08, 24.27], [3.3, 9.61, 21.95], [2.55, 11.34, 19.47]], "largest_force_eV_per_A": 0.016}, "notes_on_the_results": {"warnings": ["The joined cell has rearranged, moving an atom of Ti in Ti by 2.5 Å, and another search could end elsewhere."]}, "run_times": ["structure search with the learned potential PET-MAD and D3 (110 atoms): 153 s on 16 vCPUs (Intel Xeon).", "r²SCAN+rVV10 relaxation of a slab in our DFT code, 5 runs (50 to 110 atoms): 85 to 1,204 s each on 16 vCPUs (AMD EPYC, Intel Xeon).", "r²SCAN+rVV10 single point of a slab in our DFT code, 5 runs (50 to 110 atoms): 30 to 425 s each on 16 vCPUs (AMD EPYC, Intel Xeon)."]}